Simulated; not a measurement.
{"formula": "Sb2S3", "space_group": "Pnma", "property": "a dopant's or impurity's charge states, levels and formation energy", "of": {"defect": "W on Sb's site", "site": ["Sb", "4c", 0.3524, 0.25, 0.9652]}, "series": ["Guests on Sb's site in Sb2S3 (Pnma)", "W on Sb's site in different crystals"], "results": {"r²SCAN+rVV10": {"method": {"name": "r²SCAN+rVV10 supercell at one k-point, searched from several starting structures in PBEsol, corrected for its size, and set against HSE06's band edges, with the energies of the states that are stable or nearly so from a larger supercell of 120 atoms at four k-points", "program": "VASP 6.6.1 for the supercells and the alignment of the band edges, and our DFT code for the host's permittivities, gap in HSE06 and competing phases, with our own scripts for the search, the relaxations and the size correction", "known_error": "As it's run here, against 33 measured levels of 4d and 5d metals on a site (21 in Si or Ge), this method was 0.18 eV off on average, or 14% of the gap (35% at worst), and mostly too high, where guessing mid-gap is 26% off. Any that it didn't find in the gap (5) count as at its edge. That passed our mark. The tests of the method as it's run here weren't blind: the calculation, and our rules for which values count, were refined after results on those cases had been seen, though nothing was fitted to them. Formation energies were checked only for 8 interstitial 3d metals in Si, and were 0.43 eV (16%) from measured ones on average, and mostly too low.", "formation_energies": "They are VASP's, all lowered by 0.10 eV, which is our DFT code's difference from it on single points at a charge of +2, each with its own elements. That is because VASP's PAW files here are lighter."}, "values": {"host_band_gap_in_HSE06_eV": 1.83, "stable_charges": [3, 2, 1, 0, -2], "transition_levels": [{"charges": "+3/+2", "above_valence_band_eV": 0.75, "below_conduction_band_eV": 1.08}, {"charges": "+2/+1", "above_valence_band_eV": 1.03, "below_conduction_band_eV": 0.8}, {"charges": "+1/0", "above_valence_band_eV": 1.16, "below_conduction_band_eV": 0.67}, {"charges": "0/-2", "above_valence_band_eV": 1.45, "below_conduction_band_eV": 0.37}], "formation_energy_with_fermi_level_at_valence_band_top_eV": {"+3": -0.41, "+2": 0.34, "+1": 1.36, "0": 2.52, "-1": 4.09, "-2": 5.43, "-3": 7.37}, "formation_energy_with_fermi_level_in_mid_gap_eV": 2.16, "growth_for_these_energies": {"favours_the_defect": "most", "chemical_potentials_from_elements_at_0_K_eV": {"W": -1.68, "Sb": 0.0}, "in_equilibrium_with": ["elemental Sb", "solid WS₂ from the Materials Project"]}, "unpaired_electrons": {"+3": 0, "+2": 1, "+1": 2, "0": 3, "-2": 3}}, "bader_charges": {"method": "Bader's partition of r²SCAN+rVV10's density in our DFT code, on VASP's structures and spins, in units of e. They are usually much smaller than formal charges.", "by_the_cell's_charge": {"+3": {"guest": 1.92, "atom_that_it_replaces": 1.29, "nearest_neighbours": [{"element": "S", "count": 6, "mean_charge": -0.78, "in_the_perfect_crystal": -0.86}]}, "+2": {"guest": 1.83, "atom_that_it_replaces": 1.29, "nearest_neighbours": [{"element": "S", "count": 6, "mean_charge": -0.82, "in_the_perfect_crystal": -0.86}]}, "+1": {"guest": 1.69, "atom_that_it_replaces": 1.29, "nearest_neighbours": [{"element": "S", "count": 6, "mean_charge": -0.85, "in_the_perfect_crystal": -0.86}]}, "0": {"guest": 1.52, "atom_that_it_replaces": 1.29, "nearest_neighbours": [{"element": "S", "count": 6, "mean_charge": -0.88, "in_the_perfect_crystal": -0.86}]}, "−2": {"guest": 1.5, "atom_that_it_replaces": 1.29, "nearest_neighbours": [{"element": "S", "count": 6, "mean_charge": -0.9, "in_the_perfect_crystal": -0.86}]}}}, "second_code": {"method": "Our DFT code repeated the stable states in r²SCAN+rVV10 as single points on VASP's structures and spins, with its own PAW files and its own energies of the elements. It then searched each for a lower electronic state, with the spin free and the atoms held. The structures, the band edges, any change in a larger supercell and any hydrogen-like estimate are taken from the first calculation, so those aren't checked.", "levels_above_valence_band": {"(+3/+2)": {"VASP_eV": 0.75, "dft_eV": 0.76, "difference_as_percent_of_the_gap": 0.3}, "(+2/+1)": {"VASP_eV": 1.03, "dft_eV": 1.04, "difference_as_percent_of_the_gap": 0.7}, "(+1/0)": {"VASP_eV": 1.16, "dft_eV": 1.17, "difference_as_percent_of_the_gap": 0.8}, "(0/−2)": {"VASP_eV": 1.45, "dft_eV": 1.47, "difference_as_percent_of_the_gap": 0.9}}, "formation_energy_from_the_elements_in_mid_gap": {"VASP_eV": 0.58, "dft_eV": 0.48, "difference_as_percent": -17.2}, "search_by_charge": {"+3": "It found no state more than 0.05 eV lower.", "+2": "It found no state more than 0.05 eV lower.", "+1": "It found no state more than 0.05 eV lower.", "0": "It found no state more than 0.05 eV lower.", "−2": "It found no state more than 0.05 eV lower."}}, "g0w0": {"method": "Our DFT code ran G₀W₀ from r²SCAN, without spin–orbit coupling, on the host's own cell, with a k-mesh of 4×2×2, and on the defect's closed shells, with the supercell's 60 sites and one k-point. A closed shell's quasiparticle gives the level with the atoms held, and our own code corrects that for the cell's size, taking its charge as a point. VASP's energy of the relaxation that follows is added where an electron leaves, and subtracted where one arrives. A level that takes several electrons at once is the mean of its steps. These levels weren't converged in the cell's size or checked against measurements, and a d or f level can depend strongly on the functional from which G₀W₀ starts.", "host's_gap_eV": 1.91, "levels": {"(+3/+2)": {"r²SCAN+rVV10's_level_as_percent_of_HSE06's_gap": 41, "G₀W₀'s_level_above_its_valence_band_eV": 0.84, "as_percent_of_its_gap": 44, "steps": [{"from_charge": 3, "to_charge": 2, "G₀W₀'s_level_with_the_atoms_held_eV": 1.23, "r²SCAN+rVV10's_relaxation_energy_eV": 0.29, "change_in_a_larger_supercell_eV": -0.1}]}}}}, "HSE06": {"method": {"name": "HSE06 supercell at one k-point, with the atoms relaxed from where r²SCAN+rVV10 left them after a search in PBEsol, and also from where the other hybrid did, and corrected for its size, with r²SCAN+rVV10's changes of energy in a larger supercell of 120 atoms at four k-points", "program": "Our DFT code, after the semilocal runs in VASP 6.6.1, with our own scripts for the search, the relaxations and the size correction", "known_error": "As it's run here, against 33 measured levels of 4d and 5d metals on a site (21 in Si or Ge), this method was 0.12 eV off on average, or 10% of the gap (32% at worst), and mostly too high, where guessing mid-gap is 26% off. Any that it didn't find in the gap (6) count as at its edge. That passed our mark. The tests of the method as it's run here weren't blind: the calculation, and our rules for which values count, were refined after results on those cases had been seen, though nothing was fitted to them."}, "values": {"host_band_gap_eV": 1.84, "stable_charges": [3, 2, 1, 0, -2], "transition_levels": [{"charges": "+3/+2", "above_valence_band_eV": 0.73, "below_conduction_band_eV": 1.11}, {"charges": "+2/+1", "above_valence_band_eV": 0.91, "below_conduction_band_eV": 0.93}, {"charges": "+1/0", "above_valence_band_eV": 1.1, "below_conduction_band_eV": 0.73}, {"charges": "0/-2", "above_valence_band_eV": 1.51, "below_conduction_band_eV": 0.32}], "capture_of_a_carrier": {"check_of_the_relaxation_energy": {"method": "r²SCAN+rVV10 in VASP, on its own structures, corrected for each cell's size", "in_the_first_supercell_at_one_k_point_eV": 0.24, "in_120_atoms_with_four_k_points_eV": 0.39}, "doubt": "In r²SCAN+rVV10 a larger supercell with four k-points makes the relaxation energy 63% higher. Neither cell's value is known to be right. This capture's own is the first cell's, so it and the distance, Huang–Rhys factor, barrier and emission that go with it can't be trusted. The zero-phonon line doesn't depend on it.", "charge_before": 2, "captures": "electron", "zero_phonon_line_eV": 0.93, "relaxation_energy_eV": 0.29, "mean_phonon_energy_meV": 32, "huang_rhys_factor": null, "classical_barrier_to_nonradiative_capture_eV": null, "emission_peak_if_radiative_eV": null, "emission_width_at_300_K_eV": null}}}, "DD-RSH-CAM": {"method": {"name": "DD-RSH-CAM supercell at one k-point, with the atoms relaxed from where r²SCAN+rVV10 left them after a search in PBEsol, and also from where the other hybrid did, and corrected for its size, with r²SCAN+rVV10's changes of energy in a larger supercell of 120 atoms at four k-points", "program": "Our DFT code, after the semilocal runs in VASP 6.6.1, with our own scripts for the search, the relaxations and the size correction", "known_error": "As it's run here, against 31 measured levels of 4d and 5d metals on a site (21 in Si or Ge), this method was 0.17 eV off on average, or 13% of the gap (32% at worst), and mostly too high, where guessing mid-gap is 25% off. Any that it didn't find in the gap (6) count as at its edge. That passed our mark. It gave no value for 2 more. The tests of the method as it's run here weren't blind: the calculation, and our rules for which values count, were refined after results on those cases had been seen, though nothing was fitted to them."}, "values": {"host_band_gap_eV": 1.81, "stable_charges": [3, 2, 1, 0, -2], "transition_levels": [{"charges": "+3/+2", "above_valence_band_eV": 0.68, "below_conduction_band_eV": 1.13}, {"charges": "+2/+1", "above_valence_band_eV": 0.85, "below_conduction_band_eV": 0.96}, {"charges": "+1/0", "above_valence_band_eV": 1.01, "below_conduction_band_eV": 0.8}, {"charges": "0/-2", "above_valence_band_eV": 1.49, "below_conduction_band_eV": 0.32}], "capture_of_a_carrier": {"check_of_the_relaxation_energy": {"method": "r²SCAN+rVV10 in VASP, on its own structures, corrected for each cell's size", "in_the_first_supercell_at_one_k_point_eV": 0.24, "in_120_atoms_with_four_k_points_eV": 0.39}, "doubt": "In r²SCAN+rVV10 a larger supercell with four k-points makes the relaxation energy 63% higher. Neither cell's value is known to be right. This capture's own is the first cell's, so it and the distance, Huang–Rhys factor, barrier and emission that go with it can't be trusted. The zero-phonon line doesn't depend on it.", "charge_before": 2, "captures": "electron", "zero_phonon_line_eV": 0.96, "relaxation_energy_eV": 0.28, "mean_phonon_energy_meV": 32, "huang_rhys_factor": null, "classical_barrier_to_nonradiative_capture_eV": null, "emission_peak_if_radiative_eV": null, "emission_width_at_300_K_eV": null}}}}, "formation_energy_from_the_elements_in_mid_gap": {"about": "The guest comes from its element at 0 K, and any atom that it replaces returns to its own, so no compound limits their chemical potentials. The Fermi level is in the middle of HSE06's gap, and each method has its own lowest charge there. The elements have r²SCAN's structures and magnetic orders in each method, but for weak moments and moves worth under 0.05 eV, and any change that r²SCAN found in a larger supercell is added in each. Unless it's noted otherwise, the r²SCAN and rev-vdW-DF2 values are VASP's, shifted by our DFT code's difference from it on single points in r²SCAN. The HSE06 value comes from the same code and supercells as its levels, with no dispersion forces. The rev-vdW-DF2 value comes from single points in VASP on r²SCAN's structures and spins, at each charge within 0.5 eV of the lowest in r²SCAN. HSE06's and rev-vdW-DF2's formation energies haven't been checked against measurements. The charge in mid-gap is +2 in r²SCAN+rVV10, +1 in HSE06, +2 in rev-vdW-DF2. HSE06's value rests on elemental W, and a hybrid is poorly suited to a metal with partly filled d bands.", "r²SCAN+rVV10": {"program": "VASP, shifted towards our DFT code", "charge": 2, "energy_eV": 0.48}, "HSE06": {"program": "our DFT code", "charge": 1, "energy_eV": 0.37, "by_charge_with_fermi_level_at_valence_band_top_eV": {"+3": -2.18, "+2": -1.45, "+1": -0.55, "0": 0.56, "−2": 3.58}}, "rev-vdW-DF2": {"program": "VASP, shifted towards our DFT code", "charge": 2, "energy_eV": 0.71}, "agreement": {"on_the_sign": "they agree", "spread_eV": 0.34, "spread_as_percent_of_the_mean_size": 65}}, "explaining_quantities": {"about": "These are for the first supercell, and the charges that came out stable, except those whose energy is only an estimate. Each functional relaxes from the last one's structure, and stops once it's predicted to gain under 8 meV more (16 in r²SCAN, after its first step), so distances may be a few hundredths of an Å off its own minimum, or still the last one's. One k-point can split bonds that should be equal, by as much as 6% for a soft centre in a narrow gap, and so a splitting of that size doesn't show a real distortion. A guest's move off its site may be false too. Orbitals are Kohn–Sham ones at the supercell's one k-point, which misses the band edges, and count from that functional's own valence-band top with no correction for the cell's charge, so they aren't transition levels. The nearest atoms needn't all be bonded.", "host_band_edges_on_r²SCAN+rVV10's_structure_with_the_mean_potentials_aligned": {"r²SCAN+rVV10": {"valence_band_top_eV": 0.0, "conduction_band_bottom_eV": 1.45}, "HSE06": {"valence_band_top_eV": -0.23, "conduction_band_bottom_eV": 1.6}}, "host_static_permittivity_in_r²SCAN_principal_values": [11.1, 76.5, 126.2], "r²SCAN+rVV10": {"moments_and_shares": "within VASP's atomic spheres", "nearest_atoms_of_the_replaced_atom_Å": {"S": [2.47, 2.68, 2.68, 2.84, 2.84]}, "by_charge": {"+3": {"nearest_atoms_Å": {"S": [2.27, 2.38, 2.42, 2.43, 2.46, 2.52]}, "guest_off_its_site_Å": 0.38, "largest_move_of_a_host_atom_Å": 1.13, "the_cell's_moment_μB": 0, "highest_filled_orbital": {"eV": -0.1, "percent_on_the_guest": 2}, "lowest_empty_orbital": {"eV": 0.84, "percent_on_the_guest": 60}}, "+2": {"nearest_atoms_Å": {"S": [2.37, 2.38, 2.41, 2.43, 2.48, 2.52]}, "guest_off_its_site_Å": 0.31, "largest_move_of_a_host_atom_Å": 1.13, "the_cell's_moment_μB": 1, "moment_on_the_guest_μB": 0.79, "highest_filled_orbital": {"eV": 0.41, "percent_on_the_guest": 54}, "lowest_empty_orbital": {"eV": 0.93, "percent_on_the_guest": 60}}, "+1": {"nearest_atoms_Å": {"S": [2.4, 2.42, 2.43, 2.49, 2.52, 2.54]}, "guest_off_its_site_Å": 0.28, "largest_move_of_a_host_atom_Å": 1.08, "the_cell's_moment_μB": 2, "moment_on_the_guest_μB": 1.5, "highest_filled_orbital": {"eV": 0.66, "percent_on_the_guest": 56}, "lowest_empty_orbital": {"eV": 1.07, "percent_on_the_guest": 65}}, "0": {"nearest_atoms_Å": {"S": [2.44, 2.51, 2.51, 2.51, 2.52, 2.54]}, "guest_off_its_site_Å": 0.28, "the_cell's_moment_μB": 3, "moment_on_the_guest_μB": 2.19, "highest_filled_orbital": {"eV": 0.83, "percent_on_the_guest": 64}, "lowest_empty_orbital": {"eV": 1.64, "percent_on_the_guest": 8}}, "-2": {"nearest_atoms_Å": {"S": [2.42, 2.44, 2.48, 2.49, 2.5, 2.52]}, "guest_off_its_site_Å": 0.29, "largest_move_of_a_host_atom_Å": 1.29, "the_cell's_moment_μB": 3, "moment_on_the_guest_μB": 2.13, "highest_filled_orbital": {"eV": 0.98, "percent_on_the_guest": 57}, "lowest_empty_orbital": {"eV": 1.64, "percent_on_the_guest": 8}}}}, "HSE06": {"moments_and_shares": "Hirshfeld's and Voronoi's, in our DFT code", "nearest_atoms_of_the_replaced_atom_Å": {"S": [2.44, 2.67, 2.67, 2.82, 2.83]}, "by_charge": {"+3": {"nearest_atoms_Å": {"S": [2.24, 2.25, 2.38, 2.43, 2.51, 2.66]}, "guest_off_its_site_Å": 0.31, "largest_move_of_a_host_atom_Å": 1.24, "the_cell's_moment_μB": 0, "highest_filled_orbital": {"eV": -0.16, "percent_on_the_guest": 0}, "lowest_empty_orbital": {"eV": 1.32, "percent_on_the_guest": 40}}, "+2": {"nearest_atoms_Å": {"S": [2.34, 2.35, 2.41, 2.42, 2.48, 2.53]}, "guest_off_its_site_Å": 0.31, "largest_move_of_a_host_atom_Å": 1.17, "the_cell's_moment_μB": 1, "moment_on_the_guest_μB": 0.75, "highest_filled_orbital": {"eV": 0.28, "percent_on_the_guest": 31}, "lowest_empty_orbital": {"eV": 1.34, "percent_on_the_guest": 41}}, "+1": {"nearest_atoms_Å": {"S": [2.38, 2.4, 2.43, 2.48, 2.52, 2.54]}, "guest_off_its_site_Å": 0.25, "largest_move_of_a_host_atom_Å": 1.15, "the_cell's_moment_μB": 2, "moment_on_the_guest_μB": 1.44, "highest_filled_orbital": {"eV": 0.51, "percent_on_the_guest": 33}, "lowest_empty_orbital": {"eV": 1.57, "percent_on_the_guest": 44}}, "0": {"nearest_atoms_Å": {"S": [2.42, 2.5, 2.5, 2.51, 2.52, 2.55]}, "guest_off_its_site_Å": 0.26, "largest_move_of_a_host_atom_Å": 0.95, "the_cell's_moment_μB": 3, "moment_on_the_guest_μB": 2.14, "highest_filled_orbital": {"eV": 0.72, "percent_on_the_guest": 42}, "lowest_empty_orbital": {"eV": 2.14, "percent_on_the_guest": 3}}, "-2": {"nearest_atoms_Å": {"S": [2.43, 2.44, 2.49, 2.5, 2.5, 2.5]}, "guest_off_its_site_Å": 0.28, "largest_move_of_a_host_atom_Å": 1.27, "the_cell's_moment_μB": 3, "moment_on_the_guest_μB": 2.09, "highest_filled_orbital": {"eV": 0.88, "percent_on_the_guest": 31}, "lowest_empty_orbital": {"eV": 2.08, "percent_on_the_guest": 2}}}}, "DD-RSH-CAM": {"moments_and_shares": "Hirshfeld's and Voronoi's, in our DFT code", "nearest_atoms_of_the_replaced_atom_Å": {"S": [2.44, 2.67, 2.67, 2.82, 2.83]}, "by_charge": {"+3": {"nearest_atoms_Å": {"S": [2.24, 2.24, 2.37, 2.43, 2.51, 2.67]}, "guest_off_its_site_Å": 0.3, "largest_move_of_a_host_atom_Å": 1.22, "the_cell's_moment_μB": 0, "highest_filled_orbital": {"eV": -0.17, "percent_on_the_guest": 1}, "lowest_empty_orbital": {"eV": 1.33, "percent_on_the_guest": 39}}, "+2": {"nearest_atoms_Å": {"S": [2.34, 2.35, 2.41, 2.42, 2.48, 2.53]}, "guest_off_its_site_Å": 0.31, "largest_move_of_a_host_atom_Å": 1.16, "the_cell's_moment_μB": 1, "moment_on_the_guest_μB": 0.8, "highest_filled_orbital": {"eV": 0.2, "percent_on_the_guest": 28}, "lowest_empty_orbital": {"eV": 1.33, "percent_on_the_guest": 39}}, "+1": {"nearest_atoms_Å": {"S": [2.38, 2.41, 2.43, 2.48, 2.52, 2.54]}, "guest_off_its_site_Å": 0.25, "largest_move_of_a_host_atom_Å": 1.13, "the_cell's_moment_μB": 2, "moment_on_the_guest_μB": 1.48, "highest_filled_orbital": {"eV": 0.41, "percent_on_the_guest": 30}, "lowest_empty_orbital": {"eV": 1.53, "percent_on_the_guest": 43}}, "0": {"nearest_atoms_Å": {"S": [2.42, 2.5, 2.51, 2.52, 2.53, 2.56]}, "guest_off_its_site_Å": 0.27, "largest_move_of_a_host_atom_Å": 0.94, "the_cell's_moment_μB": 3, "moment_on_the_guest_μB": 2.18, "highest_filled_orbital": {"eV": 0.57, "percent_on_the_guest": 38}, "lowest_empty_orbital": {"eV": 2.11, "percent_on_the_guest": 3}}, "-2": {"nearest_atoms_Å": {"S": [2.43, 2.43, 2.5, 2.51, 2.51, 2.51]}, "guest_off_its_site_Å": 0.28, "largest_move_of_a_host_atom_Å": 1.28, "the_cell's_moment_μB": 3, "moment_on_the_guest_μB": 2.13, "highest_filled_orbital": {"eV": 0.79, "percent_on_the_guest": 24}, "lowest_empty_orbital": {"eV": 2.06, "percent_on_the_guest": 2}}}}}, "structure": {"host": {"relaxed_in": "r²SCAN+rVV10", "relaxed_by": "our DFT code", "cell": {"a": 11.467, "b": 3.841, "c": 11.223}, "sites": [["Sb", "4c", 0.029, 0.25, 0.1735], ["Sb", "4c", 0.3524, 0.25, 0.9652], ["S", "4c", 0.0497, 0.25, 0.6223], ["S", "4c", 0.2047, 0.25, 0.3092], ["S", "4c", 0.3759, 0.25, 0.561]], "starting_structure": "a calculated one from the Materials Project"}, "defect_in_r²SCAN+rVV10": {"supercell_vectors_Å": [[0.0, 0.0, -11.223], [0.0, -11.467, 0.0], [-11.522, 0.0, 0.0]], "the_16_nearest_atoms_from_the_guest_by_charge_Å": {"+3": [["S", 0.02, 2.06, -0.95], ["S", -1.75, -0.76, -1.42], ["S", 1.71, -0.7, -1.57], ["S", 0.83, -2.13, 0.84], ["S", -1.7, 0.63, 1.67], ["S", 1.69, 0.87, 1.66], ["Sb", -1.86, 3.08, 1.04], ["Sb", 3.8, -0.17, 0.18], ["Sb", 1.86, 1.26, -3.18], ["Sb", -3.89, -0.2, 0.15], ["Sb", 1.94, 3.27, 0.95], ["Sb", -1.96, 1.21, -3.2], ["S", -2.53, -2.82, 1.23], ["Sb", -0.48, -3.59, 2.4], ["S", -0.06, 0.08, -4.4], ["S", 3.8, 2.11, -0.84]], "+2": [["S", -0.03, 2.17, -0.94], ["S", -1.74, -0.73, -1.44], ["S", 0.85, -2.11, 0.8], ["S", 1.72, -0.63, -1.6], ["S", -1.72, 0.78, 1.62], ["S", 1.68, 0.92, 1.65], ["Sb", 3.78, -0.14, 0.12], ["Sb", -1.88, 3.22, 0.85], ["Sb", -3.88, -0.11, 0.16], ["S", -2.45, -2.75, 1.26], ["Sb", 1.83, 1.37, -3.16], ["Sb", 1.9, 3.29, 0.87], ["Sb", -1.95, 1.26, -3.18], ["Sb", -0.39, -3.55, 2.41], ["S", -0.05, 0.17, -4.41], ["S", 3.79, 2.14, -0.86]], "+1": [["S", -0.05, 2.2, -0.97], ["S", 0.88, -2.12, 0.77], ["S", -1.8, -0.69, -1.49], ["S", 1.75, -0.64, -1.65], ["S", -1.76, 0.83, 1.59], ["S", 1.68, 0.99, 1.64], ["Sb", 3.73, -0.12, 0.06], ["Sb", -1.9, 3.24, 0.77], ["S", -2.43, -2.73, 1.23], ["Sb", -3.87, -0.13, 0.13], ["Sb", 1.87, 3.32, 0.78], ["Sb", 1.82, 1.35, -3.19], ["Sb", -1.98, 1.26, -3.19], ["Sb", -0.38, -3.56, 2.36], ["S", -0.38, -1.73, 4.07], ["S", 3.79, 2.16, -0.91]], "0": [["S", -0.11, 2.2, -1.05], ["S", 1.73, -0.65, -1.7], ["S", 1.68, 0.99, 1.58], ["S", -1.83, -0.73, -1.55], ["S", -1.8, 0.86, 1.53], ["S", 0.94, -2.23, 0.76], ["Sb", 3.71, -0.13, -0.02], ["Sb", 1.81, 3.31, 0.68], ["Sb", -3.85, -0.14, 0.04], ["S", -2.46, -2.75, 1.12], ["Sb", -1.97, 3.25, 0.66], ["Sb", 1.78, 1.32, -3.26], ["Sb", -2.04, 1.22, -3.19], ["Sb", -0.4, -3.63, 2.24], ["S", -0.43, -1.76, 3.96], ["S", 3.75, 2.15, -0.99]], "-2": [["S", -0.07, 2.2, -1.01], ["S", 0.8, -2.24, 0.54], ["S", -1.76, 0.78, 1.57], ["S", -1.8, -0.77, -1.53], ["S", 1.69, 0.88, 1.61], ["S", 1.76, -0.66, -1.68], ["Sb", 3.73, -0.22, 0.04], ["Sb", -3.77, -0.28, 0.12], ["Sb", -1.91, 3.2, 0.71], ["Sb", 1.85, 3.24, 0.77], ["Sb", -2.0, 1.23, -3.14], ["Sb", 1.83, 1.31, -3.22], ["S", -2.54, -2.82, 1.15], ["S", 3.82, 2.07, -0.92], ["S", -0.09, 0.17, -4.44], ["Sb", 0.23, -3.78, 2.34]]}}}, "notes": {"on all the methods": ["Charges from +3 to −3 were calculated, in a supercell of 60 atoms whose images lie 11.2 Å apart. There, at one mean-value k-point, away from Γ, VASP relaxed 169 defect structures with PBEsol, and then, with r²SCAN+rVV10, the best at each charge that the defect held. A relaxation stops, often at its first step in the second functional, once it is predicted to gain under 4 meV more in the first or 8 meV in the second (16 after its first step), and that gain is counted. One that runs out of steps may have up to 50 meV left. The size correction (after Kumagai and Oba) uses a static permittivity of 11 to 126 by axis. Of the structures in PBEsol, 72 began from random distortions on the reported site, at charges of +3, +2, +1, 0, −1 and −2, and two of these came to no usable end. Where PBEsol left other forms near the best there, the lowest few were relaxed in r²SCAN+rVV10 too. Last, four in PBEsol began from the best structure of a nearby charge, which led to a lower state at a charge of −3. That stage, with its finds carried to nearby charges, lowered the first supercell's own state by 0.21 eV at +3 and 0.39 eV at −3. Since the first supercell's size can decide between close structures, four more of them, at charges of +3 and 0, were relaxed in r²SCAN+rVV10 in a larger one too. No clearly lower state came of that. Each of two sites of Sb had its own search through the charges. The numbers here are for the site Sb2, on which the defect costs least in r²SCAN+rVV10, to within 0.05 eV, at a charge of 0.", "The levels on the other site are only for information, and are from r²SCAN+rVV10's energies in the first supercell, counted from HSE06's valence-band top. On Sb1 it costs 0.19 eV more in mid-gap, and has (+3/+2) at 0.92 eV; (+2/−1) at 1.19 eV; (−1/−2) at 1.23 eV.", "Only the nearest neighbours are listed, so longer bonds may be left out.", "An element's sites are numbered in the order in which the structure lists them.", "Every value leaves out spin–orbit coupling, which in r²SCAN+rVV10 narrows the host's gap by 0.06 eV (4%). It is strong in the 5d shell of W, so any level or spin that involves that shell is less sure.", "The host was relaxed with its symmetry kept. On a coarser k-mesh that both codes took, VASP's gap with the supercell's PAW files differs from our DFT code's in HSE06 by −0.042 eV (−2.3%), and in DD-RSH-CAM by −0.082 eV (−4.5%). The conduction-band bottom is set by our DFT code's gap, so depths below it from VASP's cells would change by as much against VASP's own.", "DD-RSH-CAM's share of exact exchange comes from the electronic permittivity in r²SCAN, and wasn't made self-consistent. Fitted to the screening in the random-phase approximation on r²SCAN's bands, its inverse range is 1.24 Å⁻¹.", "The search can still miss a lower structure. In 91 settled defects of a random sample, twelve further random starting structures at each charge that they held lowered the least energy at some Fermi level by over 0.1 eV in 11, in r²SCAN's first supercell. The median of those falls was 0.4 eV (17% of the gap), and the largest 1.9 eV. Counting unstable charges too, 27 of 424 states fell by over 0.1 eV. This record's values include no such further random structures.", "At a charge of +3 and −3, the search's last stage replaced its earlier state, for a gain of under 0.5 eV. That earlier state could still be the lower in a larger supercell or a hybrid.", "To scale any error here, 0.1 eV is 5.5% of this crystal's gap in HSE06. The tests and other runs of ours that the methods' notes cite mostly used earlier builds of the programs."], "on r²SCAN+rVV10": ["Aligned by the mean electrostatic potential, HSE06's valence-band top lies 0.23 eV below r²SCAN+rVV10's, and its conduction-band bottom 0.15 eV above r²SCAN+rVV10's, whose gap is 1.45 eV with the supercell's settings. Unless it is said below, a deep level stays put while those edges move, so its depth changes by that edge's shift.", "With r²SCAN+rVV10, VASP also relaxed the states that are stable or nearly so in a larger supercell, of 120 atoms whose images lie 16.0 Å apart, and corrected them likewise. That changed their energies by +0.06 eV at +3, −0.05 eV at +2, −0.05 eV at +1, −0.06 eV at 0, +0.13 eV at −1, +0.18 eV at −2 and +0.17 eV at −3. In that cell they and the perfect crystal were last relaxed with four k-points in place of one, which by itself changed their energies by up to 0.02 eV, except that a state with a trapped or a widely spread carrier kept one, and takes that change from a state without it. The results include those changes, while the structures and the relaxation that follows a capture are the first cell's. Any other charge takes the change of the nearest one that was repeated. A still larger cell might move (+3/+2) and (0/−2) by up to as much again, either way.", "The level (0/−2) takes more than one electron at once (negative U), and there the charge −1 lies 0.12 eV higher.", "At a charge of +3, it has 6 S at 2.27 to 2.52 Å, where Sb had 5 S at 2.47 to 2.84 Å, and lies 0.4 Å off the site, and one S atom has moved 1.1 Å towards the defect's site. At a charge of +2, with one unpaired electron and 75% of the atoms' spin on one W, it has 6 S at 2.37 to 2.52 Å, where Sb had 5 S at 2.47 to 2.84 Å, and lies 0.3 Å off the site, and one S atom has moved 1.1 Å towards the defect's site. At a charge of +1, with two unpaired electrons and 82% of the atoms' spin on one W, it has 6 S at 2.40 to 2.54 Å, where Sb had 5 S at 2.47 to 2.84 Å, and lies 0.3 Å off the site, and one S atom has moved 1.1 Å towards the defect's site. At a charge of 0, with three unpaired electrons and 84% of the atoms' spin on one W, it has 6 S at 2.44 to 2.54 Å, where Sb had 5 S at 2.47 to 2.84 Å, and lies 0.3 Å off the site, and one S atom has moved 0.9 Å towards the defect's site. At a charge of −2, with three unpaired electrons and 83% of the atoms' spin on one W, it has 6 S at 2.42 to 2.52 Å, where Sb had 5 S at 2.47 to 2.84 Å, and lies 0.3 Å off the site, and one S atom has moved 1.3 Å towards the defect's site.", "The atoms then move, by 2.4 amu^½ Å in mass-weighted distance, and give 0.30 eV to phonons, so the emission peaks at 0.72 eV. Of that relaxation, 0.16 eV is the correction for the cell's size, mostly for the ions' polarisation beyond it. The motion and its forces are only those within the cell. By the forces that set off that motion, the phonons' mean energy is 32 meV, and so the Huang–Rhys factor is 9.6. That makes the band 0.23 eV wide at half its height in the cold, and 0.31 eV at 300 K. The two states' parabolas cross 0.43 eV up, which is the classical barrier to capture without light. Any error in HSE06's gap passes into these energies. Stiff modes rule the phonons' mean energy, so the Huang–Rhys factor is a lower bound. This isn't the light of a transition within W's own d or f shells, which wasn't calculated. In our tests of an earlier version of this method in GaN, emission peaks were 0.15 to 0.9 eV too low, or 4 to 26% of its gap.", "Where W has a partly filled d or f shell, its levels are less sure, since r²SCAN misplaces such a shell.", "With the Fermi level less than 0.14 eV above the valence-band top its energy is below zero, so it would form until it had pushed the Fermi level back.", "At a charge of −3, where it isn't stable, the last carriers may be the band's own, which only so small a cell holds near the defect. By this method, the last two electrons at a charge of −2 leave the spin as it was, and this W's bonds about as long. So they may be a pair that the perfect crystal would trap too, which wasn't calculated, and that charge may not be the defect's own. The charge +1 is stable by only 0.07 eV, which is within this method's error, so it may not be stable at all.", "The chemical potentials rest on energies at 0 K in r²SCAN+rVV10, by our DFT code, of the elements, the host and any competing phases, each relaxed within its symmetry and searched for lower magnetic states in small cells. Those phases were picked from lists of known and predicted crystals by earlier calculations and learned potentials' estimates, so one may have been missed. Unmeasured cells that seem to be only the host with a little of the guest weren't counted."], "on HSE06": ["Our DFT code then relaxed the perfect cell and nine of the defect's structures in HSE06, on the same lattice but without dispersion forces. The perfect cell's atoms moved by up to 0.03 Å, which gained 0.14 eV, and the defect's structures were given the same moves beforehand. The valence-band top and the gap of 1.84 eV are HSE06's by our DFT code for the crystal's own cell, whose atoms were relaxed likewise, but on a k-mesh and with its symmetry kept. That widened the gap by 0.01 eV.", "At each structure's end our DFT code searched for a lower electronic state, with the net spin free. The atoms were held in that search, so it can miss a state that is lower only once they have moved. For the states that count it found none more than 0.03 eV lower.", "At a charge of +3 the defect was also relaxed from the structure and spin that it has in DD-RSH-CAM, which gave no clearly lower state that it holds tightly.", "With r²SCAN+rVV10, VASP also relaxed the states that are stable or nearly so in a larger supercell, of 120 atoms whose images lie 16.0 Å apart, and corrected them likewise. That changed their energies by +0.06 eV at +3, −0.05 eV at +2, −0.05 eV at +1, −0.06 eV at 0, +0.13 eV at −1, +0.18 eV at −2 and +0.17 eV at −3. In that cell they and the perfect crystal were last relaxed with four k-points in place of one, which by itself changed their energies by up to 0.02 eV, except that a state with a trapped or a widely spread carrier kept one, and takes that change from a state without it. HSE06 wasn't run in that cell, and its energies at those charges are given the same changes. A still larger cell might move a level by up to as much again, either way. Any other charge takes the change of the nearest one that was repeated.", "As the Fermi level rises through the gap, the defect's charge goes from +3 to +2, then +1, then 0, then −2. (+3/+2) lies 0.73 eV above the valence-band top and 1.11 eV below the conduction-band bottom. (+2/+1) lies 0.91 eV above the valence-band top and 0.93 eV below the conduction-band bottom. (+1/0) lies 1.10 eV above the valence-band top and 0.73 eV below the conduction-band bottom. (0/−2) lies 1.51 eV above the valence-band top and 0.32 eV below the conduction-band bottom. It takes more than one electron at once (negative U), and there the charge −1 lies 0.27 eV higher.", "At a charge of +3, it has 6 S at 2.24 to 2.66 Å, where Sb had 5 S at 2.43 to 2.83 Å, and lies 0.3 Å off the site, and one S atom has moved 1.2 Å towards the defect's site. At a charge of +2, with one unpaired electron and 69% of the atoms' spin on one W, it has 6 S at 2.34 to 2.53 Å, where Sb had 5 S at 2.43 to 2.83 Å, and lies 0.3 Å off the site, and one S atom has moved 1.2 Å towards the defect's site. At a charge of +1, with two unpaired electrons and 72% of the atoms' spin on one W, it has 6 S at 2.38 to 2.54 Å, where Sb had 5 S at 2.43 to 2.83 Å, and one S atom has moved 1.1 Å towards the defect's site. At a charge of 0, with three unpaired electrons and 71% of the atoms' spin on one W, it has 6 S at 2.42 to 2.55 Å, where Sb had 5 S at 2.43 to 2.83 Å, and lies 0.3 Å off the site, and one S atom has moved 0.9 Å towards the defect's site. At a charge of −2, with three unpaired electrons and 70% of the atoms' spin on one W, it has 6 S at 2.43 to 2.50 Å, where Sb had 5 S at 2.43 to 2.83 Å, and lies 0.3 Å off the site, and one S atom has moved 1.3 Å towards the defect's site.", "The defect's own relaxation in HSE06 gained 0.13 eV at +3, 0.04 eV at +2, 0.04 eV at +1, 0.03 eV at 0, 0.05 eV at −1, 0.06 eV at −2 and 0.09 eV at −3.", "At a charge of +2 the defect can capture an electron from the conduction-band bottom, which frees 0.93 eV. The atoms then move, by 2.6 amu^½ Å in mass-weighted distance, and give 0.29 eV to phonons. Of that relaxation, 0.12 eV is the correction for the cell's size, mostly for the ions' polarisation beyond it. The motion and its forces are only those within the cell. By the forces that set off that motion, the phonons' mean energy is 32 meV. Any error in HSE06's gap passes into these energies. This isn't the light of a transition within W's own d or f shells, which wasn't calculated. This hybrid's light, as it's calculated here, wasn't checked against measurement. In r²SCAN+rVV10 a larger supercell with four k-points makes the relaxation energy 63% higher. Neither cell's value is known to be right. This capture's own is the first cell's, so it and the distance, Huang–Rhys factor, barrier and emission that go with it can't be trusted. The zero-phonon line doesn't depend on it.", "Where W has a partly filled d or f shell, its levels are less sure, since its starting structures and spins come from semilocal functionals, and a hybrid too can misplace such a shell.", "The charges +2 and +1 are stable by 0.10 eV at most, which is within this method's error, so they may not all be stable. In the study in r²SCAN, the last two electrons at a charge of −2 leave the spin as it was, and this W's bonds about as long. So they may be a pair that the perfect crystal would trap too, which wasn't calculated, and that charge may not be the defect's own."], "on DD-RSH-CAM": ["Our DFT code then relaxed the perfect cell and nine of the defect's structures in DD-RSH-CAM, on the same lattice but without dispersion forces. The perfect cell's atoms moved by up to 0.03 Å, which gained 0.10 eV, and the defect's structures were given the same moves beforehand. The valence-band top and the gap of 1.81 eV are DD-RSH-CAM's by our DFT code for the crystal's own cell, whose atoms were relaxed likewise, but on a k-mesh and with its symmetry kept. That widened the gap by 0.01 eV. DD-RSH-CAM's share of exact exchange falls from 100% at short range to 9% at long range, which is the inverse of the crystal's electronic permittivity, and is half way between at 0.4 Å.", "At each structure's end our DFT code searched for a lower electronic state, with the net spin free. The atoms were held in that search, so it can miss a state that is lower only once they have moved. For the states that count it found none more than 0.03 eV lower.", "At a charge of +3 the defect was also relaxed from the structure and spin that it has in HSE06, which gave the state that counts, whose gain on relaxing is from there.", "With r²SCAN+rVV10, VASP also relaxed the states that are stable or nearly so in a larger supercell, of 120 atoms whose images lie 16.0 Å apart, and corrected them likewise. That changed their energies by +0.06 eV at +3, −0.05 eV at +2, −0.05 eV at +1, −0.06 eV at 0, +0.13 eV at −1, +0.18 eV at −2 and +0.17 eV at −3. In that cell they and the perfect crystal were last relaxed with four k-points in place of one, which by itself changed their energies by up to 0.02 eV, except that a state with a trapped or a widely spread carrier kept one, and takes that change from a state without it. DD-RSH-CAM wasn't run in that cell, and its energies at those charges are given the same changes. A still larger cell might move a level by up to as much again, either way. Any other charge takes the change of the nearest one that was repeated.", "As the Fermi level rises through the gap, the defect's charge goes from +3 to +2, then +1, then 0, then −2. (+3/+2) lies 0.68 eV above the valence-band top and 1.13 eV below the conduction-band bottom. (+2/+1) lies 0.85 eV above the valence-band top and 0.96 eV below the conduction-band bottom. (+1/0) lies 1.01 eV above the valence-band top and 0.80 eV below the conduction-band bottom. (0/−2) lies 1.49 eV above the valence-band top and 0.32 eV below the conduction-band bottom. It takes more than one electron at once (negative U), and there the charge −1 lies 0.31 eV higher.", "That puts (+3/+2) 1.08 eV, (+2/+1) 0.80 eV, (+1/0) 0.67 eV and (0/−2) 0.37 eV below HSE06's conduction-band bottom.", "At a charge of +3, it has 6 S at 2.24 to 2.67 Å, where Sb had 5 S at 2.44 to 2.83 Å, and lies 0.3 Å off the site, and one S atom has moved 1.2 Å towards the defect's site. At a charge of +2, with one unpaired electron and 70% of the atoms' spin on one W, it has 6 S at 2.34 to 2.53 Å, where Sb had 5 S at 2.44 to 2.83 Å, and lies 0.3 Å off the site, and one S atom has moved 1.2 Å towards the defect's site. At a charge of +1, with two unpaired electrons and 74% of the atoms' spin on one W, it has 6 S at 2.38 to 2.54 Å, where Sb had 5 S at 2.44 to 2.83 Å, and lies 0.3 Å off the site, and one S atom has moved 1.1 Å towards the defect's site. At a charge of 0, with three unpaired electrons and 73% of the atoms' spin on one W, it has 6 S at 2.42 to 2.56 Å, where Sb had 5 S at 2.44 to 2.83 Å, and lies 0.3 Å off the site, and one S atom has moved 0.9 Å towards the defect's site. At a charge of −2, with three unpaired electrons and 71% of the atoms' spin on one W, it has 6 S at 2.43 to 2.51 Å, where Sb had 5 S at 2.44 to 2.83 Å, and lies 0.3 Å off the site, and one S atom has moved 1.3 Å towards the defect's site.", "The defect's own relaxation in DD-RSH-CAM gained 0.01 eV at +3, 0.03 eV at +2, 0.03 eV at +1, 0.03 eV at 0, 0.03 eV at −1, 0.05 eV at −2 and 0.06 eV at −3.", "At a charge of +2 the defect can capture an electron from the conduction-band bottom, which frees 0.96 eV. The atoms then move, by 2.6 amu^½ Å in mass-weighted distance, and give 0.28 eV to phonons. Of that relaxation, 0.12 eV is the correction for the cell's size, mostly for the ions' polarisation beyond it. The motion and its forces are only those within the cell. By the forces that set off that motion, the phonons' mean energy is 32 meV. Any error in DD-RSH-CAM's gap passes into these energies. This isn't the light of a transition within W's own d or f shells, which wasn't calculated. This hybrid's light, as it's calculated here, wasn't checked against measurement. In r²SCAN+rVV10 a larger supercell with four k-points makes the relaxation energy 63% higher. Neither cell's value is known to be right. This capture's own is the first cell's, so it and the distance, Huang–Rhys factor, barrier and emission that go with it can't be trusted. The zero-phonon line doesn't depend on it.", "Where W has a partly filled d or f shell, its levels are less sure, since its starting structures and spins come from semilocal functionals, and a hybrid too can misplace such a shell.", "The charges +2 and +1 are stable by 0.08 eV at most, which is within this method's error, so they may not all be stable. In the study in r²SCAN, the last two electrons at a charge of −2 leave the spin as it was, and this W's bonds about as long. So they may be a pair that the perfect crystal would trap too, which wasn't calculated, and that charge may not be the defect's own."]}, "run_times": ["HSE06 single point, with a search for lower states, in our DFT code, 2 runs (60 atoms): 154 to 699 s each on 8 vCPUs (AMD EPYC).", "HSE06 relaxation, with a search for lower states, in our DFT code, 11 runs (60 atoms): 137 to 1,081 s each on 8 vCPUs (AMD EPYC, Intel Xeon).", "HSE06 band edges of the host in our DFT code, 2 runs (20 atoms): 23 to 29 s each on 16 vCPUs (AMD EPYC).", "HSE06 relaxation of the host's own cell in our DFT code (20 atoms): 162 s on 8 vCPUs (Intel Xeon).", "DD-RSH-CAM single point, with a search for lower states, in our DFT code, 2 runs (60 atoms): 320 to 661 s each on 8 vCPUs (AMD EPYC, Intel Xeon).", "DD-RSH-CAM relaxation, with a search for lower states, in our DFT code, 10 runs (60 atoms): 221 to 1,178 s each on 8 vCPUs (AMD EPYC, Intel Xeon).", "DD-RSH-CAM band edges of the host in our DFT code, 2 runs (20 atoms): 34 to 42 s each on 16 vCPUs (AMD EPYC).", "DD-RSH-CAM relaxation of the host's own cell in our DFT code (20 atoms): 129 s on 8 vCPUs (AMD EPYC).", "HSE06 single point of a reference in our DFT code, 2 runs (1 to 2 atoms): 14 to 79 s each on 8 vCPUs (AMD EPYC, Intel Xeon).", "r²SCAN+rVV10 single point, with a search for lower states, in our DFT code, 6 runs (60 atoms): 55 to 134 s each on 8 vCPUs (AMD EPYC, Intel Xeon).", "r²SCAN+rVV10 single point of a reference in our DFT code, 2 runs (1 to 2 atoms): 5 to 6 s each on 8 vCPUs (Intel Xeon).", "G₀W₀ of the host in our DFT code (20 atoms): 67 s on 16 vCPUs (Intel Xeon).", "G₀W₀ of a doped supercell in our DFT code (60 atoms): 93 s on 16 vCPUs (AMD EPYC)."]}